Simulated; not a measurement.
{"formula": "Rb2Ni2CoS4", "space_group": "Fmmm", "property": "relaxed structure and formation energy", "method": {"name": "r²SCAN", "program": "dft", "known_error": "On compounds other than oxides and halides in our tests, it missed measured formation enthalpies by 0.06 eV per atom and volumes by 1.6% on average. Its competing phases and elements may have used any of our builds. Put on one zero, their energies agreed within 0.13 meV per atom in nine of ten, but about one magnetic run in fifty ended in another state."}, "notes": ["A learned potential took the relaxation's first steps, and DFT finished it. No distortion of lower symmetry was looked for, except any that an order of spins or orbitals brings, so the crystal may be unstable against one.", "The hull is built from a list of measured and predicted phases of these elements, in the same method. Most of those were relaxed by a learned potential and then loosely by DFT, which in a few left the potential's cell as it was.", "In our tests the cohesive energies of 22 transition metals missed by 0.4 eV per atom on average, and a compound carries its elements' errors in proportion.", "Our list of phases has no other structure of this formula, so none was compared.", "r²SCAN's large moments can open a gap in a chalcogenide or pnictide of Fe, Co or Ni that is really a metal, as FeSe is, though a real gap may also be over twice as wide.", "r²SCAN can choose the wrong magnetic order, or give one to a crystal that really has none."], "caution": "Some of these results are doubtful; see the notes after them.", "structure": {"cell": {"a": 5.857, "b": 9.853, "c": 13.945}, "sites": [["Rb", "8i", 0, 0, 0.3374], ["Ni", "8e", 0.25, 0.25, 0], ["Co", "4a", 0, 0, 0], ["S", "16m", 0, 0.1687, 0.1038]], "relaxed_in": "r²SCAN", "before_relaxation": {"source": "a calculated one from the Open Quantum Materials Database", "space_group": "Fmmm", "cell": {"a": 5.894, "b": 9.894, "c": 14.059}, "sites": [["Rb", "8i", 0, 0, 0.3419], ["Ni", "8e", 0.25, 0.25, 0], ["Co", "4a", 0, 0, 0], ["S", "16m", 0, 0.1678, 0.1034]]}}, "values": {"formation_energy_eV_per_atom": -0.842, "energy_above_hull_meV_per_atom": 24, "cohesive_energy_eV_per_atom": 3.88, "band_gap_eV": 0.54, "gap_is_direct": false, "least_direct_gap_eV": 0.77, "density_g_per_cm3": 3.92, "volume_Å3_per_atom": 22.36, "magnetic_order": "ferromagnetic", "kind_of_order_is_decided_in_this_method": false, "net_moment_μB_per_formula_unit": 1.0, "dimensions_of_bonding": 3, "is_polar": false, "nearest_neighbours_Å": {"Co–S": 2.2, "Ni–S": 2.21, "Rb–S": 3.37}, "neighbours": {"Rb": "8 S (2 at 3.37, 4 at 3.47 and 2 at 3.66 Å) and 4 Ni at 3.65 Å", "Ni": "4 S at 2.21 Å [NiS₄ square, angles 82 to 98°]", "Co": "4 S at 2.20 Å [CoS₄ square, angles 82 to 98°]", "S": "1 Co at 2.20 Å, 2 Ni at 2.21 Å and 4 Rb (1 at 3.37, 2 at 3.47 and 1 at 3.66 Å)"}, "shortest_distances_of_other_pairs_Å": {"Ni–Co": 2.87, "Ni–Ni": 2.93, "Rb–Co": 3.7, "Rb–Rb": 3.81}, "lowest_mixture_of_other_formulas": [{"formula": "Rb2Ni3S4", "space_group": "Fmmm", "share_of_atoms": 0.667, "formation_energy_eV_per_atom": -0.878, "structure_is_from": "the Materials Project"}, {"formula": "Rb2Co3S4", "space_group": "Ibam", "share_of_atoms": 0.333, "formation_energy_eV_per_atom": -0.843, "structure_is_from": "the Materials Project"}], "energy_above_that_mixture_meV_per_atom": 24}, "notes_on_the_results": {"notes": ["Another state ties with parallel spins, which are shown by convention.", "The lowest orders that were compared lie within 1 meV per magnetic atom of each other, so in this method the crystal would order only below about 10 K, if at all, unless other pairs of spins couple more strongly.", "Through its 4 S, Ni shares edges with 2 Ni and 2 Co. Through its 4 S, Co shares edges with 4 Ni. That count leaves out Rb.", "The formation energy is relative to bcc Rb, ferromagnetic fcc Ni, ferromagnetic fcc Co (lower in r²SCAN than its usual form) and orthorhombic S₈.", "The magnetic order is undecided, since the lowest states are too close to rank with confidence.", "The band gap runs from the top of the valence bands at the zone-boundary point k = (0, 0, 1) in the minority spin to the bottom of the conduction bands at a point near k = (0.42, 0.02, 0.99) in the other. The least direct gap within one spin lies at the zone-boundary point k = (0, 0, 1). Here k is in the reciprocal axes of the conventional cell."]}, "run_times": {"relaxation_and_ground_state": ["The learned potential PET-OMat, first guess at the structure, which DFT may not use (9 atoms): 11 s on 4 vCPUs (AMD EPYC).", "r²SCAN single point, 12 runs: from 10 s (9 atoms, 63 k-points, light settings) to 35 s (18 atoms, 40 k-points, spin-polarised, light settings) on 4 vCPUs (Intel Xeon), summing to 4.4 min.", "r²SCAN single point, 2 runs (18 atoms, spin-polarised): 16 s (48 k-points, light settings) and 23 s (96 k-points) on 16 vCPUs (Intel Xeon).", "r²SCAN relaxation (9 atoms, 84 k-points, spin-polarised, 6 steps): 9 s on 16 vCPUs (Intel Xeon).", "r²SCAN single point with band energies, 2 runs (9 atoms, 192 k-points, spin-polarised): 10 s (bands at 34 k-points) and 12 s (bands at 115 k-points) on 16 vCPUs (Intel Xeon).", "r²SCAN single point with band energies (9 atoms, 192 k-points, bands at 15 k-points, spin-polarised): 16 s on 4 vCPUs (AMD EPYC).", "Together these used 38 vCPU-minutes."]}}